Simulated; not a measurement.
{"formula": "LaPt2In2", "space_group": "I4/mmm", "property": "Bader charges", "method": {"name": "r²SCAN, with Bader's analysis of the density", "program": "our DFT code", "known_error": "In our tests on over 100 crystals, our DFT code's and VASP's mean charges of an element differed by 0.01 e in the median, and by about 0.3 e at most, in perchlorates, where our DFT code's match a calculation with all the electrons."}, "notes": ["A Bader charge is not an oxidation state: in a salt it's usually smaller, and in an alloy it also counts how the atoms share the space.", "Our own script averages the atoms' charges, and gives any maximum of the density on a bond between two like atoms of a non-metal or metalloid to those atoms.", "Electrons between the atoms, as in an electride, count as an atom's unless the density has a maximum there.", "The values leave out spin–orbit coupling."], "values": {"mean_charges_e": {"La": 1.72, "Pt": -1.33, "In": 0.47}, "mean_basin_volumes_Å3": {"La": 22.4, "Pt": 26.2, "In": 19.2}}, "structure": {"cell": {"a": 4.324, "c": 12.114}, "sites": [["La", "2a", 0, 0, 0], ["Pt", "4e", 0, 0, 0.3911], ["In", "4d", 0, 0.5, 0.25]], "relaxed_in": "r²SCAN", "starting_structure": "a calculated one from the Alexandria database"}, "ground_state": {"method": "r²SCAN", "program": "our DFT code", "energy_above_hull_meV_per_atom": 25, "magnetic_order": "none"}, "notes_on_the_results": {"notes": ["The remaining notes are on the crystal's structure and ground state.", "The crystal lies 25 meV per atom above another structure of this formula, one built by analogy with a form of PrPt₂In₂, in space group P2_1/m."]}, "run_times": {"this_property": ["Our DFT code, r²SCAN single point with Bader charges (5 atoms, 800 k-points): 12 s on 4 vCPUs (Intel Xeon)."]}}